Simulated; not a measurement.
{"formula": "Rb2Au3", "space_group": "Immm", "property": "plasma frequency and Fermi velocity", "method": {"name": "r²SCAN", "program": "The DFT code and BoltzTraP2 26.3.1", "known_error": "In our tests on 28 metals, its plasma frequencies missed the measured ones by 13% in the median and were mostly too high, most of all in the magnets Fe and FeSn, at 1.7 and 2.6 times the measured."}, "notes": ["BoltzTraP2 interpolated the bands from 258 irreducible k-points. The sums over the Fermi surface are at 300 K, without spin–orbit coupling. The plasma frequency is Drude's, unscreened. All electrons are taken to have one mean free path λ, which isn't calculated. Correlations that make electrons heavier are left out."], "structure": {"cell": {"a": 4.98, "b": 5.512, "c": 10.625}, "sites": [["Rb", "4i", 0, 0, 0.3036], ["Au", "2b", 0, 0.5, 0.5], ["Au", "4g", 0, 0.2527, 0]], "relaxed_in": "r²SCAN", "starting_structure": "a measured one from the Crystallography Open Database"}, "values": {"plasma_frequency_eV": 3.96, "rms_fermi_velocity_1e5_m_per_s": 9.5, "resistivity_times_mean_free_path_1e-16_ohm_m2": 31.2, "lowest_plasma_frequency_eV": 2.1, "highest_plasma_frequency_eV": 4.77, "resistivity_times_mean_free_path_along_best_axis_1e-16_ohm_m2": 23.3, "resistivity_times_mean_free_path_along_worst_axis_1e-16_ohm_m2": 77.5}, "ground_state": {"method": "r²SCAN", "program": "dft", "energy_above_hull_meV_per_atom": 0, "magnetic_order": "none"}, "notes_on_the_results": {"notes": ["The plasma frequency is 4.77 eV along b, 4.46 along a and 2.10 along c, with a root mean square of 3.96. On their own k-mesh, these sums have 0.19 states per eV and atom at the Fermi level.", "The resistivity times λ is 23.3 × 10⁻¹⁶ Ω m² along b, 24.8 along a and 77.5 along c, with a harmonic mean of 31.2."]}, "run_times": {"this_property": ["r²SCAN single point with band energies, 2 runs (5 atoms, 320 k-points): 16 s (bands at 110 k-points) and 30 s (bands at 258 k-points) on 4 vCPUs (AMD EPYC).", "r²SCAN single point with band energies (5 atoms, 320 k-points, bands at 320 k-points): 10 s on 16 vCPUs (AMD EPYC).", "BoltzTraP2, band interpolation and Boltzmann transport, 2 runs (5 atoms, 3 bands): 9 s (110 irreducible k-points) and 10 s (258 irreducible k-points) on 4 vCPUs (AMD EPYC).", "Together these used 7.0 vCPU-minutes."]}}